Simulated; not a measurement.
{"formula": "Mg2CuAu8", "space_group": "Immm", "property": "optical response and colour of a metal", "method": {"name": "r²SCAN", "program": "dft", "known_error": "In our tests on 21 metals, its reflectance near 633 nm missed the measured one by 4 percentage points in the median, but by 19 to 28 in copper, TiN and AuAl₂, and in an earlier test by 38 in VN."}, "notes": ["The spectrum is that of independent particles, without local fields or spin–orbit coupling. The free electrons' damping isn't calculated, but taken as 0.1 eV. The transitions between bands are smeared by 0.1 eV, and their lifetimes, which would smooth peaks and dips, are left out.", "A reflectance is a flat surface's at normal incidence, and the colour is that of its mirror reflection in daylight. They and ε are means over polarisations. The film is free-standing and has that mean ε, and the sunlight is AM1.5G. The sphere is far smaller than the wavelength, and a value for a range is a mean over photon energy.", "r²SCAN puts the filled d bands of Au too high, so any transitions from them begin too low, in a true metal by some tenths of an eV.", "The lowest plasmon is taken as the first energy at which ε₁ rises through zero with an ε₂ under 2, or under 5 if that zero is sharp."], "structure": {"cell": {"a": 4.535, "b": 6.223, "c": 13.541}, "sites": [["Mg", "4i", 0, 0, 0.3081], ["Cu", "2a", 0, 0, 0], ["Au", "4h", 0, 0.2375, 0.5], ["Au", "4j", 0.5, 0, 0.1781], ["Au", "8l", 0, 0.2755, 0.1362]], "relaxed_in": "r²SCAN", "starting_structure": "a calculated one from the Alexandria database"}, "values": {"unscreened_plasma_energy_of_free_electrons_eV": 6.34, "least_unscreened_plasma_energy_over_polarisations_eV": 5.63, "polarisation_of_plasmon_and_onset": "along a", "lowest_plasmon_eV": null, "interband_onset_eV": null, "reflectance_percent": {"450 nm": 59, "550 nm": 71, "633 nm": 80, "650 nm": 81}, "permittivity_at_633_nm": {"ε1": -16, "ε2": 9.4}, "interband_ε2": {"0.5 eV": 135, "0.75 eV": 71, "1 eV": 37, "1.25 eV": 22, "1.5 eV": 20, "2 eV": 8.6, "3 eV": 6.9, "5 eV": 4.3}, "plasmonic_quality_−ε1/ε2_at_633_nm": 1.7, "colour_CIELAB": {"L*": 88, "a*": 2, "b*": 10, "C*": 10}, "sunlight_absorbed_by_an_opaque_piece_percent": 23, "daylight_through_a_10_nm_film_percent": 37, "width_of_hyperbolic_range_eV": 0.0, "absorption_of_a_small_sphere_in_water_um2_per_um3": {"400 to 700 nm": 24, "700 to 1350 nm": 2.3}, "mean_interband_ε2_from_800_to_2500_nm": 50}, "ground_state": {"method": "r²SCAN", "program": "dft", "energy_above_hull_meV_per_atom": 51, "magnetic_order": "none"}, "notes_on_the_results": {"notes": ["The free electrons' plasma energy is 6.34 eV (6.8 along a, 6.5 along b and 5.6 along c). The plasmon is given for light polarised along a, where the crystal conducts best. That polarisation's ε₁ first rises through zero at 6.19 eV, but with an ε₂ of 3.8 that is too damped to count as a plasmon. With such a loss a zero counts only if its width is under a fifth of its energy, and this one's width is more than that energy. That polarisation has no plasmon up to 22 eV.", "For light polarised along a, the ε₂ of the transitions between bands is already over 1 at 0.3 eV, the lowest energy that is looked at, so no onset is given.", "At 633 nm, depending on the polarisation, it reflects 79% along a, 83% along b and 76% along c, a contrast of 7 points.", "The absorption of a small sphere of it in water has no strong, clear peak between 0.5 and 5 eV, but rises to 96 μm² per μm³ by 5 eV. The sphere's plasmon needs ε₁ near −3.5 and a small ε₂.", "From 6.00 eV to 6.88 eV, ε₁ is negative for one polarisation and positive for another. But to count as hyperbolic it has to be larger in size than ε₂ in both, and no such range is 0.05 eV wide. Within that stretch it comes nearest at 6.67 eV, where ε is 0.07 + 3.5i along a, 0.14 + 3.5i along b and −0.13 + 3.2i along c."]}, "run_times": {"this_property": ["r²SCAN single point with independent-particle optics (11 atoms, 320 k-points, 160-point k-mesh for the optics, 155 bands, k·p interpolation between the k-points): 3.9 min on 4 vCPUs (Intel Xeon)."]}}